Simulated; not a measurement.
{"formula": "Y5Sc5Si6", "space_group": "Amm2", "property": "magnetic ground state among collinear orders", "method": {"name": "r²SCAN", "program": "dft", "known_error": "On metals with no moment on V to Ni or in an f shell in our tests, it told rightly whether a magnet has a net moment or is an antiferromagnet in 4 of 7, gave moments to 7 of 18 that have no magnetic order, and made weak magnets' moments several times too large. Its competing phases and elements may have used any of our builds. Put on one zero, their energies agreed within 0.13 meV per atom in nine of ten, but about one magnetic run in fifty ended in another state."}, "notes": ["The moments are spins alone, and a site's is that within a sphere whose radius is about 0.4 of its atom's shortest bond.", "A label such as Sc2 counts that element's sites, in the structure's order.", "The polarisation is averaged over about 0.1 eV."], "caution": "Some of these results are doubtful; see the notes after them.", "structure": {"cell": {"a": 6.026, "b": 14.192, "c": 8.246}, "sites": [["Y", "2a", 0, 0, 0], ["Y", "4d", 0, 0.1216, 0.3723], ["Y", "4e", 0.5, 0.1226, 0.1266], ["Sc", "2b", 0.5, 0, 0.4979], ["Sc", "8f", 0.2507, 0.1662, 0.7475], ["Si", "2a", 0, 0, 0.648], ["Si", "2b", 0.5, 0, 0.8447], ["Si", "4d", 0, 0.1996, 0.0503], ["Si", "4e", 0.5, 0.1947, 0.4506]], "relaxed_in": "r²SCAN", "starting_structure": "a calculated one from the Materials Project"}, "values": {"magnetic_order": "ferromagnetic", "kind_of_order_is_decided_in_this_method": false, "net_moment_μB_per_formula_unit": 0.57, "magnetisation_T": 0.019, "site_moments_μB": {"Sc2": 0.05}, "spin_polarisation_at_fermi_level_percent": 2}, "ground_state": {"method": "r²SCAN", "program": "dft", "energy_above_hull_meV_per_atom": 9}, "notes_on_the_results": {"notes": ["The magnetic order is undecided, since the lowest states are too close to rank with confidence. One of them has no moments, and the values are for another. DFT often gives a metal weak moments that the real one lacks, so this one's may not be real.", "This is the lowest state found from eight collinear starts. With the full k-points, and relaxed only where that promised a gain, the best other state, which has no moments, lies 0.1 meV per Sc higher."]}}